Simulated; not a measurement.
{"title": "Diffusion of K through CsCl-type RuSi, by Ru vacancies", "series": ["Guests in CsCl-type RuSi, on the Ru site", "K in silicides, on a metal's site"], "method": "Plane-wave PAW DFT in our DFT code, in a neutral periodic cell of the ideal crystal, of fixed size, at 0 K, with no zero-point energy or spin–orbit coupling. The learned potential PET-OMat-S 1.0 proposed starting structures, and gives none of the values. r²SCAN relaxed them with quicker settings: a 2×2×2 k-mesh, a smearing of 0.2 eV, coarser grids, larger cores for a host's late metals, and plane waves that fade out around 390 eV. r²SCAN's energies are single points at those structures, on a 6×6×6 mesh (interpolated from a coarser one) with that cutoff at 450 eV and a search for lower electronic and magnetic states, and are extrapolated from a smearing of 0.1 eV to none. PBEsol, RPBE and optB86b-vdW gave single points on the coarse mesh, with spin only where r²SCAN has moments and with those structures stretched to each one's own lattice, and take r²SCAN's correction for the mesh.", "search": "The potential found 11 forms and tried 71 paths between them. r²SCAN then made 13 relaxations, screened the saddles that could matter by single points, and made 5 climbing-image elastic bands, from bent starts. No saddle's vibrations were calculated. The search allows one vacancy, within 5.3 Å of the guest, and at most one host atom on a wrong site, so it leaves out clusters of vacancies. This is diffusion through the perfect lattice, while in a real film grain boundaries are often much faster.", "definitions": "The migration barrier is the highest saddle of the lowest path found on which the guest can travel without end, over the defect's lowest form. The pair has to travel as a whole, so the vacancy must also get round the guest, or leave it and come back. A binding energy is positive where the two attract. The activation energies are the highest saddle over the lone guest on its site, with and without the cost of making the vacancy, and hold at low temperature while few guests are paired. But where a vacancy costs less than the binding energy, most guests on these sites are paired in equilibrium, so the one with equilibrium vacancies counts from the pair, and equals the migration barrier. Clusters aren't allowed for. A guest that prefers another sort of site has to pay that difference too. A removed host atom goes to a reservoir at either of two limits. Each is where the host meets that pure element (hexagonal close-packed Ru; diamond-cubic Si) or, if that comes first, where the other element's vacancies cost nothing. Each method has its own limits, which are named as in r²SCAN. These are outer bounds, which ignore antisites, the host's other compounds and any that the guest would form. A relaxation volume is by how much the defect would swell a free crystal, and directions are on the conventional cell's three axes.", "known_errors": "Against measurements, the main method's activation energies with equilibrium vacancies, taken at a pure element's chemical potential or midway between the two and not at these records' narrower limits, were 51% off on average (2.25 eV, and at worst 101% too high, for Mo in MoSi₂) for 10 cases in TiC, ZrC, NbC, NiAl, MoSi₂, TiSi₂, CoSi₂ and TiN, and 9 were too high. That misses our mark for the values. The other functionals erred alike. The cell's size and the search's limits explain a part. The rest, which wasn't tested, is probably that real samples are off stoichiometry, and diffuse by clusters of defects or along boundaries. So diffusion in a real film may be many decades faster. The barrier wasn't checked apart from the other terms. In tests, a final mesh 1.6 times as dense moved 9 barriers by 0.01 eV on average (0.4% of their size, and 0.03 eV at most), and 21 vacancies' formation energies by 0.03 eV on average (1.4% of their size, and 0.13 eV at most). Cells of twice the size moved 14 barriers by 0.09 eV on average (3.0% of their size, and 0.39 eV at most), and 12 vacancies' formation energies by 0.07 eV on average (2.3% of their size, and 0.29 eV at most). VASP in our DFT code's place moved 7 barriers by 0.01 eV on average (0.3% of their size, and 0.02 eV at most), and 4 vacancies' formation energies by 0.01 eV on average (0.3% of their size, and 0.02 eV at most). The search can miss a lower path or form. Of 53 routes that a test searched again, twice as hard and with other potentials, 4 ended with a saddle or a resting form over 0.1 eV lower, and 2 with one that much higher, by up to 23% of the barrier. Binding energies are less sure in proportion. The denser mesh moved 7 of them by 0.03 eV on average (9% of their size, and 0.06 eV at most), and the larger cells moved 10 by 0.04 eV (10%, and 0.14 eV at most).", "doubts": ["Some of these results are doubtful; see the notes after them."], "host": {"name": "CsCl-type RuSi", "structure": "CsCl type", "space_group": "Pm-3m (221)", "r²SCAN lattice constants, Å": [2.914, 2.914, 2.914], "r²SCAN bulk modulus, GPa": 279, "supercell": "108 sites, at least 12.36 Å from their images", "formation energy, eV per atom": {"r²SCAN": -0.65, "PBEsol": -0.71, "RPBE": -0.6, "optB86b-vdW": -0.59}, "r²SCAN mean Bader charges, e": {"Ru": -0.78, "Si": 0.78}, "r²SCAN chemical potentials, in eV from the pure elements'": {"Si-rich": {"Ru": -1.3, "Si": 0.0}}}, "values": {"migration barrier, eV": {"r²SCAN": 3.21, "PBEsol": 3.41, "RPBE": 3.01, "optB86b-vdW": 3.11}, "vacancy's formation energy, eV": {"against pure Ru": {"r²SCAN": 1.98, "PBEsol": 2.03, "RPBE": 1.86, "optB86b-vdW": 1.89}, "Ru-rich (where Si vacancies cost nothing)": {"PBEsol": 1.52, "RPBE": 1.13, "optB86b-vdW": 1.31}, "Si-rich": {"r²SCAN": 0.68, "PBEsol": 0.6, "RPBE": 0.66, "optB86b-vdW": 0.71}}, "activation energy with equilibrium vacancies, eV": {"Ru-rich (where Si vacancies cost nothing)": {"r²SCAN": 3.55, "PBEsol": 4.51, "RPBE": 3.7, "optB86b-vdW": 4.07}, "Si-rich": {"r²SCAN": 3.28, "PBEsol": 3.59, "RPBE": 3.23, "optB86b-vdW": 3.47}}, "binding energy of the lowest pair, eV": {"r²SCAN": 0.61, "PBEsol": 0.42, "RPBE": 0.44, "optB86b-vdW": 0.35}, "activation energy at a fixed concentration of vacancies, eV": {"r²SCAN": 2.6, "PBEsol": 2.99, "RPBE": 2.57, "optB86b-vdW": 2.75}, "r²SCAN binding energy of a pair 4.12 Å apart, partly with the quicker settings, eV": 0.44, "the path's highest hop that moves the guest": {"in which": "the guest moves 1.54 Å", "its top over the lowest pair, eV": {"r²SCAN": 0.09, "PBEsol": 0.14, "RPBE": 0.16, "optB86b-vdW": 0.17}}, "directions": "That barrier is for travel in all three dimensions."}, "rates": {"about": "Each is log₁₀ of a rate in s⁻¹, as ν exp(−E/kT) with that functional's energy. ν is 4.2 THz, the frequency in a sine-shaped well of the limiting hop's r²SCAN height, length and mass. That leaves out the entropy and the number of equivalent hops, which can add two or more decades, and an error of 0.1 eV is 0.75 decades at 400 °C.", "one pair's passages over the highest saddle": {"100 °C": {"r²SCAN": -30.7, "PBEsol": -33.4, "RPBE": -28.0, "optB86b-vdW": -29.3}, "400 °C": {"r²SCAN": -11.4, "PBEsol": -12.9, "RPBE": -9.9, "optB86b-vdW": -10.6}, "800 °C": {"r²SCAN": -2.4, "PBEsol": -3.4, "RPBE": -1.5, "optB86b-vdW": -2.0}}}, "the lowest form, in r²SCAN": {"form": "The guest is on a site of Ru, 0.69 Å from its centre. Empty site: Ru (2.2 Å from the guest).", "guest's nearest atoms' distances, Å": {"Si": [2.54, 2.54, 2.54, 2.54, 2.94, 2.94, 2.94, 2.94], "Ru": [3.05, 3.05, 3.05, 3.05]}, "guest's Bader charge, e": 0.47, "guest's Bader volume, Å³": 12.6, "guest's moment, μB": 0.0, "relaxation volume, Å³": 10.9, "atoms around the guest (x y z from it, Å)": "Si -1.69 -1.69 0.86; Si -1.69 1.69 0.86; Si 1.69 1.69 0.86; Si 1.69 -1.69 0.86; Si -1.43 -1.43 -2.13; Si 1.43 -1.43 -2.13; Si 1.43 1.43 -2.13; Si -1.43 1.43 -2.13; Ru -2.96 0.00 -0.71; Ru 0.00 2.96 -0.71; Ru 0.00 -2.96 -0.71; Ru 2.96 0.00 -0.71"}, "the highest saddle, in r²SCAN": {"on a hop in which": "an atom of Ru moves 2.87 Å", "guest's nearest atoms' distances, Å": {"Si": [2.57, 2.62, 2.64, 2.67, 2.81, 2.81, 2.86, 2.87], "Ru": [2.93, 3.01, 3.04, 3.05, 3.09]}, "guest's Bader charge, e": 0.48, "guest's Bader volume, Å³": 12.1, "guest's moment, μB": 0.0, "relaxation volume, Å³": 19.6, "atoms around the guest (x y z from it, Å)": "Si 1.11 1.63 -1.64; Si 0.90 -1.85 1.62; Si 1.01 -1.78 -1.67; Si 1.30 1.46 1.82; Si -1.94 1.39 1.49; Si -1.95 1.37 -1.49; Si -1.91 -1.54 1.46; Si -1.93 -1.55 -1.46; Ru -0.45 2.89 -0.04; Ru -0.49 -0.13 -2.97; Ru -0.43 -0.13 3.01; Ru 2.69 -0.45 1.37; Ru -0.46 -3.06 0.00; Ru -3.35 -0.10 0.01"}, "path": {"about": "Energies here are r²SCAN's with the quicker settings, over form A, which is the lowest with the final ones. These hops can be repeated without end, and each round advances the guest by 1.68 Å along [1 -1 1] on average.", "forms": {"A": {"energy, eV": 0.0, "form": "The guest is on a site of Ru, 0.69 Å from its centre. Empty site: Ru (2.2 Å from the guest)."}, "B": {"energy, eV": 0.17, "form": "The guest is on a site of Ru, 0.13 Å from its centre. Empty site: Ru (4.0 Å from the guest)."}}, "hops": [{"from": "A", "to": "B", "in which": "an atom of Ru moves 2.87 Å", "top, eV": 3.13}, {"from": "B", "to": "A", "in which": "an atom of Ru moves 2.87 Å", "top, eV": 3.13}, {"from": "A", "to": "A", "in which": "the guest moves 1.54 Å", "top, eV": 0.15}]}, "notes_on_the_results": {"doubts": ["In r²SCAN the guest and a vacancy on the Ru sites still attract by 0.44 eV when 4.12 Å apart. If that comes from the cell's size, that site's solution, binding and activation energies are off by up to as much.", "A host atom's hop limits the path, and atoms can take wrong sites well under its top. Cycles with two host atoms on wrong sites weren't tried, so the barrier is an upper bound."]}, "run_times": ["r²SCAN relaxation of the perfect supercell, in our DFT code (108 atoms): 90 s on 16 vCPUs (Intel Xeon).", "r²SCAN single points at the full cutoff, on the fine mesh with a search for lower electronic states, and on the coarse mesh, in our DFT code, 8 runs (107 to 108 atoms): 39 to 54 s each on one H100.", "single points in PBEsol, RPBE, optB86b-vdW, in our DFT code, 4 runs (107 to 108 atoms): 10 to 24 s each on one H100.", "relaxations of a reference crystal or molecule in each functional, in our DFT code, 8 runs (2 to 8 atoms): 6 to 15 s each on 8 vCPUs (AMD EPYC).", "a search for forms and paths with the learned potential PET-OMat-S 1.0, which only proposes structures (107 atoms): 1,231 s on 8 vCPUs (Intel Xeon).", "a stretch of the search for the lowest path, which is many r²SCAN relaxations and elastic bands, in our DFT code (107 atoms): 117 s on one H100.", "a search for single sites' forms with the learned potential PET-OMat-S 1.0, which only proposes structures, 2 runs (107 to 108 atoms): 50 to 286 s each on 4 vCPUs (AMD EPYC, Intel Xeon).", "r²SCAN relaxations of one site, in our DFT code, 2 runs (107 to 108 atoms): 37 to 62 s each on 8 vCPUs (AMD EPYC, AMD EPYC 9755)."]}